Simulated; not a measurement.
{"series": "Permittivity and gap: rutile TiO₂ with n times 2 Al for Ti and 1 O vacancy, in the lowest arrangement found, as a (110) film at 0% biaxial strain", "what_changes": "the share", "about": "These values are gathered from the members' own records, and the series may have further members that aren't given here. A pair of members is compared in the methods that have both. The methods disagree on it if two put it in opposite orders, each by more than any stated margin, and it's otherwise too close to tell if one is within that margin. Signs are counted likewise. A percentage is null where the mean size is within the margin. Agreement between methods doesn't show that they're right.", "quantities": [{"quantity": "1000 over the static permittivity normal to the film", "methods_and_checks": [{"for": ["n = 0"], "about": "DFT in VASP at 0 K, in small ordered cells, from structures that the learned potential PET-MAD proposed. Each functional has its own relaxations. A ferroelectric cell's permittivity is that of one frozen domain. So a dopant or strain that makes it more polar can lower it here, and yet raise it at room temperature, by bringing the Curie point nearer. No such permittivity has a check against measurements. Of the checks against measurements that bear on such cells, r²SCAN+rVV10 passed 1 and missed 3, as the members' records say. Undoped rutile TiO₂ is much too soft here. Its permittivity in r²SCAN+rVV10 is about 270 along a and 440 along c, against a measured 90 and 167 at room temperature, and 115 and 251 at 4 K (Samara and Peercy). So it probably turns polar too readily with strain or dopants. In PBEsol even the stress-free crystal distorts, by its vibration at (½, ½, ¼), which the real one doesn't."}, {"for": ["n = 1 in 16 formula units, Ti₁₄Al₂O₃₁", "n = 1 in 8 formula units, Ti₆Al₂O₁₅"], "about": "DFT in VASP at 0 K, in small ordered cells, from structures that the learned potential PET-MAD proposed. Each functional has its own relaxations. A ferroelectric cell's permittivity is that of one frozen domain. So a dopant or strain that makes it more polar can lower it here, and yet raise it at room temperature, by bringing the Curie point nearer. No such permittivity has a check against measurements. Of the checks against measurements that bear on such cells, r²SCAN+rVV10 passed 1 and missed 4, as the members' records say. It missed the check of changes with doping and alloying. A doped cell is one arrangement in one shape of cell, either of which can decide the sign of a change. Undoped rutile TiO₂ is much too soft here. Its permittivity in r²SCAN+rVV10 is about 270 along a and 440 along c, against a measured 90 and 167 at room temperature, and 115 and 251 at 4 K (Samara and Peercy). So it probably turns polar too readily with strain or dopants. In PBEsol even the stress-free crystal distorts, by its vibration at (½, ½, ¼), which the real one doesn't."}], "members": [{"member": "n = 0", "note": "Its own record lists a doubt.", "r²SCAN+rVV10": 3.7, "PBEsol": 3.4, "LDA": 5.1}, {"member": "n = 1 in 16 formula units, Ti₁₄Al₂O₃₁", "note": "By formal charges, its ions' shifts give a polarisation in µC/cm² of 7.6 in r²SCAN+rVV10, 10.4 in PBEsol and 7.9 in the LDA. Its own record lists a doubt.", "r²SCAN+rVV10": 7.8, "PBEsol": 6.3, "LDA": 9.8}, {"member": "n = 1 in 8 formula units, Ti₆Al₂O₁₅", "note": "As the cell repeats, its added Al atoms form endless sheets of sites under 4.7 Å apart. By formal charges, its ions' shifts give a polarisation in µC/cm² of 12.4 in r²SCAN+rVV10, 13.7 in PBEsol and 11.5 in the LDA.", "r²SCAN+rVV10": 32.6, "PBEsol": 34.7, "LDA": 28.7}], "agreement": {"margin": 0.4, "all methods": {"on_each_member's_sign": {"agree": 3, "disagree": 0}, "on_each_pair's_order": {"agree": 3, "disagree": 0}}, "PBEsol against r²SCAN+rVV10": {"on_each_member's_sign": {"agree": 3, "disagree": 0}, "on_each_pair's_order": {"agree": 3, "disagree": 0}, "mean_difference": 0.1, "mean_absolute_difference_as_percent_of_the_mean_size": 8.8, "mean_absolute_difference_in_changes_between_members_as_percent_of_their_mean_size": 12.5}, "LDA against r²SCAN+rVV10": {"on_each_member's_sign": {"agree": 3, "disagree": 0}, "on_each_pair's_order": {"agree": 3, "disagree": 0}, "mean_difference": -0.167, "mean_absolute_difference_as_percent_of_the_mean_size": 16.6, "mean_absolute_difference_in_changes_between_members_as_percent_of_their_mean_size": 20.4}}}, {"quantity": "1000 over the mean static permittivity", "methods_and_checks": [{"for": ["n = 0"], "about": "DFT in VASP at 0 K, in small ordered cells, from structures that the learned potential PET-MAD proposed. Each functional has its own relaxations. A ferroelectric cell's permittivity is that of one frozen domain. So a dopant or strain that makes it more polar can lower it here, and yet raise it at room temperature, by bringing the Curie point nearer. No such permittivity has a check against measurements. Of the checks against measurements that bear on such cells, r²SCAN+rVV10 passed 1 and missed 3, as the members' records say. Undoped rutile TiO₂ is much too soft here. Its permittivity in r²SCAN+rVV10 is about 270 along a and 440 along c, against a measured 90 and 167 at room temperature, and 115 and 251 at 4 K (Samara and Peercy). So it probably turns polar too readily with strain or dopants. In PBEsol even the stress-free crystal distorts, by its vibration at (½, ½, ¼), which the real one doesn't."}, {"for": ["n = 1 in 16 formula units, Ti₁₄Al₂O₃₁", "n = 1 in 8 formula units, Ti₆Al₂O₁₅"], "about": "DFT in VASP at 0 K, in small ordered cells, from structures that the learned potential PET-MAD proposed. Each functional has its own relaxations. A ferroelectric cell's permittivity is that of one frozen domain. So a dopant or strain that makes it more polar can lower it here, and yet raise it at room temperature, by bringing the Curie point nearer. No such permittivity has a check against measurements. Of the checks against measurements that bear on such cells, r²SCAN+rVV10 passed 1 and missed 4, as the members' records say. It missed the check of changes with doping and alloying. A doped cell is one arrangement in one shape of cell, either of which can decide the sign of a change. Undoped rutile TiO₂ is much too soft here. Its permittivity in r²SCAN+rVV10 is about 270 along a and 440 along c, against a measured 90 and 167 at room temperature, and 115 and 251 at 4 K (Samara and Peercy). So it probably turns polar too readily with strain or dopants. In PBEsol even the stress-free crystal distorts, by its vibration at (½, ½, ¼), which the real one doesn't."}], "members": [{"member": "n = 0", "note": "Its own record lists a doubt.", "r²SCAN+rVV10": 3.1, "PBEsol": 2.0, "LDA": 4.1}, {"member": "n = 1 in 16 formula units, Ti₁₄Al₂O₃₁", "note": "By formal charges, its ions' shifts give a polarisation in µC/cm² of 7.6 in r²SCAN+rVV10, 10.4 in PBEsol and 7.9 in the LDA. Its own record lists a doubt.", "r²SCAN+rVV10": 2.7, "PBEsol": 5.8, "LDA": 5.0}, {"member": "n = 1 in 8 formula units, Ti₆Al₂O₁₅", "note": "As the cell repeats, its added Al atoms form endless sheets of sites under 4.7 Å apart. By formal charges, its ions' shifts give a polarisation in µC/cm² of 12.4 in r²SCAN+rVV10, 13.7 in PBEsol and 11.5 in the LDA.", "r²SCAN+rVV10": 23.8, "PBEsol": 22.0, "LDA": 23.1}], "agreement": {"margin": 0.4, "all methods": {"on_each_member's_sign": {"agree": 3, "disagree": 0}, "on_each_pair's_order": {"agree": 2, "disagree": 0, "too_close_to_tell": 1}}, "PBEsol against r²SCAN+rVV10": {"on_each_member's_sign": {"agree": 3, "disagree": 0}, "on_each_pair's_order": {"agree": 2, "disagree": 0, "too_close_to_tell": 1}, "mean_difference": 0.0667, "mean_absolute_difference_as_percent_of_the_mean_size": 20.3, "mean_absolute_difference_in_changes_between_members_as_percent_of_their_mean_size": 23.2}, "LDA against r²SCAN+rVV10": {"on_each_member's_sign": {"agree": 3, "disagree": 0}, "on_each_pair's_order": {"agree": 2, "disagree": 0, "too_close_to_tell": 1}, "mean_difference": 0.867, "mean_absolute_difference_as_percent_of_the_mean_size": 13.5, "mean_absolute_difference_in_changes_between_members_as_percent_of_their_mean_size": 14.2}}}, {"quantity": "the permittivity between fields of ±1 MV/cm normal to the film", "methods_and_checks": [{"for": ["n = 0"], "about": "DFT in VASP at 0 K, in small ordered cells, from structures that the learned potential PET-MAD proposed. Each functional has its own relaxations. Of the checks against measurements that bear on such cells, r²SCAN+rVV10 passed none and missed 1, as the members' records say."}, {"for": ["n = 1 in 16 formula units, Ti₁₄Al₂O₃₁", "n = 1 in 8 formula units, Ti₆Al₂O₁₅"], "about": "DFT in VASP at 0 K, in small ordered cells, from structures that the learned potential PET-MAD proposed. Each functional has its own relaxations. Of the checks against measurements that bear on such cells, r²SCAN+rVV10 passed none and missed 1, as the members' records say. A doped cell is one arrangement in one shape of cell, either of which can decide the sign of a change."}], "members": [{"member": "n = 0", "note": "Its own record lists a doubt.", "r²SCAN+rVV10": 193.0, "PBEsol": 225.0, "LDA": 163.0}, {"member": "n = 1 in 16 formula units, Ti₁₄Al₂O₃₁", "note": "Its own record lists a doubt.", "r²SCAN+rVV10": 102.0, "PBEsol": 126.0, "LDA": 88.1}, {"member": "n = 1 in 8 formula units, Ti₆Al₂O₁₅", "note": "As the cell repeats, its added Al atoms form endless sheets of sites under 4.7 Å apart.", "r²SCAN+rVV10": 31.2, "PBEsol": 28.9, "LDA": 35.8}], "agreement": {"margin": 4.9, "all methods": {"on_each_member's_sign": {"agree": 3, "disagree": 0}, "on_each_pair's_order": {"agree": 3, "disagree": 0}}, "PBEsol against r²SCAN+rVV10": {"on_each_member's_sign": {"agree": 3, "disagree": 0}, "on_each_pair's_order": {"agree": 3, "disagree": 0}, "mean_difference": 17.9, "mean_absolute_difference_as_percent_of_the_mean_size": 17.9, "mean_absolute_difference_in_changes_between_members_as_percent_of_their_mean_size": 21.2}, "LDA against r²SCAN+rVV10": {"on_each_member's_sign": {"agree": 3, "disagree": 0}, "on_each_pair's_order": {"agree": 3, "disagree": 0}, "mean_difference": -13.1, "mean_absolute_difference_as_percent_of_the_mean_size": 14.9, "mean_absolute_difference_in_changes_between_members_as_percent_of_their_mean_size": 21.4}}}, {"quantity": "the gap, in eV", "methods_and_checks": [{"for": ["n = 0"], "about": "DFT in VASP at 0 K, in small ordered cells, from structures that the learned potential PET-MAD proposed. Each functional has its own relaxations, but for the hybrids and any G₀W₀, which are on the r²SCAN+rVV10 structures. Of the checks against measurements that bear on such cells, HSE06 passed 1 and missed none, as the members' records say."}, {"for": ["n = 1 in 16 formula units, Ti₁₄Al₂O₃₁", "n = 1 in 8 formula units, Ti₆Al₂O₁₅"], "about": "DFT in VASP at 0 K, in small ordered cells, from structures that the learned potential PET-MAD proposed. Each functional has its own relaxations, but for the hybrids and any G₀W₀, which are on the r²SCAN+rVV10 structures. Of the checks against measurements that bear on such cells, HSE06 passed 1 and missed none, as the members' records say. A doped cell is one arrangement in one shape of cell, either of which can decide the sign of a change."}], "members": [{"member": "n = 0", "note": "Its own record lists a doubt.", "r²SCAN+rVV10": 2.21, "PBEsol": 1.87, "LDA": 1.84, "HSE06": 3.4, "dielectric-dependent hybrid": 3.0, "G₀W₀": 3.56}, {"member": "n = 1 in 16 formula units, Ti₁₄Al₂O₃₁", "note": "Its own record lists a doubt.", "r²SCAN+rVV10": 2.31, "PBEsol": 2.01, "LDA": 1.93, "HSE06": 3.51, "dielectric-dependent hybrid": 3.3}, {"member": "n = 1 in 8 formula units, Ti₆Al₂O₁₅", "note": "As the cell repeats, its added Al atoms form endless sheets of sites under 4.7 Å apart.", "r²SCAN+rVV10": 2.57, "PBEsol": 2.17, "LDA": 2.14, "HSE06": 3.8, "dielectric-dependent hybrid": 3.78}], "agreement": {"margin": 0.02, "all methods": {"on_each_member's_sign": {"agree": 3, "disagree": 0}, "on_each_pair's_order": {"agree": 3, "disagree": 0}}, "PBEsol against r²SCAN+rVV10": {"on_each_member's_sign": {"agree": 3, "disagree": 0}, "on_each_pair's_order": {"agree": 3, "disagree": 0}, "mean_difference": -0.347, "mean_absolute_difference_as_percent_of_the_mean_size": 14.7, "mean_absolute_difference_in_changes_between_members_as_percent_of_their_mean_size": 27.8}, "LDA against r²SCAN+rVV10": {"on_each_member's_sign": {"agree": 3, "disagree": 0}, "on_each_pair's_order": {"agree": 3, "disagree": 0}, "mean_difference": -0.393, "mean_absolute_difference_as_percent_of_the_mean_size": 16.6, "mean_absolute_difference_in_changes_between_members_as_percent_of_their_mean_size": 16.7}, "HSE06 against r²SCAN+rVV10": {"on_each_member's_sign": {"agree": 3, "disagree": 0}, "on_each_pair's_order": {"agree": 3, "disagree": 0}, "mean_difference": 1.21, "mean_absolute_difference_as_percent_of_the_mean_size": 51.1, "mean_absolute_difference_in_changes_between_members_as_percent_of_their_mean_size": 11.1}, "dielectric-dependent hybrid against r²SCAN+rVV10": {"on_each_member's_sign": {"agree": 3, "disagree": 0}, "on_each_pair's_order": {"agree": 3, "disagree": 0}, "mean_difference": 0.997, "mean_absolute_difference_as_percent_of_the_mean_size": 42.2, "mean_absolute_difference_in_changes_between_members_as_percent_of_their_mean_size": 116.7}}}]}